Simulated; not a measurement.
{"formula": "C10H8AgN3O2", "space_group": "P2/c", "property": "electric field gradients and quadrupole couplings", "method": {"name": "r²SCAN+rVV10", "program": "dft", "known_error": "In our tests on 74 crystals, 83 quadrupole couplings of various elements lay typically 10% from the measured ones, and within 25% four times in five, though small ones can be far off."}, "notes": ["The gradients are for atoms at rest. Vzz is the tensor's principal value of largest size. A coupling is the size of eQVzz/h, for the isotope's tabulated quadrupole moment Q (Stone, IAEA, INDC(NDS)-0833, 2021). A site's number counts its element's sites in the structure's order.", "Our tests had no ²H, and no ¹⁴N in a molecule. Where water or a CH₃, NH₃ or NH₄ group turns, a measured coupling is an average, and can be far smaller.", "The remaining notes are on the crystal's structure and ground state.", "r²SCAN+rVV10 puts Cu's and Ag's filled d levels too high, so such a compound's gap is typically 0.6 to 1.1 eV too narrow, and can close."], "caution": "Some of these results are doubtful; see the notes after them.", "structure": {"cell": {"a": 7.337, "b": 5.896, "c": 11.47, "beta": 108.52}, "sites": [["Ag", "2e", 0, -0.0019, 0.25], ["C", "4g", 0.203, 0.1611, 0.5165], ["C", "4g", 0.3008, 0.2002, 0.9903], ["C", "4g", 0.3212, 0.1676, 0.6376], ["C", "4g", 0.4229, 0.2086, 0.1102], ["C", "4g", 0.4354, 0.0208, 0.1862], ["O", "4g", 0.1419, 0.4092, 0.2448], ["N", "2e", 0, 0.5224, 0.25], ["N", "4g", 0.1922, 0.0187, 0.9434], ["H", "4g", 0.1111, 0.3036, 0.4759], ["H", "4g", 0.2882, 0.3424, 0.9281], ["H", "4g", 0.3186, 0.3163, 0.6929], ["H", "4g", 0.5122, 0.3562, 0.1435]], "relaxed_in": "r²SCAN+rVV10", "starting_structure": "a measured one from the Crystallography Open Database"}, "values": {"sites": {"Ag": {"Vzz_1e21_V_per_m2": 18.0, "asymmetry": 0.95}, "C1": {"Vzz_1e21_V_per_m2": 2.95, "asymmetry": 0.77}, "C2": {"Vzz_1e21_V_per_m2": 2.92, "asymmetry": 0.8}, "C3": {"Vzz_1e21_V_per_m2": 3.09, "asymmetry": 0.13}, "C4": {"Vzz_1e21_V_per_m2": 2.94, "asymmetry": 0.09}, "C5": {"Vzz_1e21_V_per_m2": 3.37, "asymmetry": 0.3}, "O": {"Vzz_1e21_V_per_m2": -19.0, "asymmetry": 0.55, "isotope": "17O", "quadrupole_coupling_size_MHz": 11.8, "highest_NQR_line_MHz": 3.35}, "N1": {"Vzz_1e21_V_per_m2": -11.3, "asymmetry": 0.32, "Vzz_axis": "along b", "isotope": "14N", "quadrupole_coupling_size_MHz": 5.61, "highest_NQR_line_MHz": 4.66}, "N2": {"Vzz_1e21_V_per_m2": -7.09, "asymmetry": 0.24, "Vzz_axis": "at 59° to its shortest bond (to C)", "isotope": "14N", "quadrupole_coupling_size_MHz": 3.5, "highest_NQR_line_MHz": 2.84}, "H1": {"Vzz_1e21_V_per_m2": 2.8, "asymmetry": 0.07, "isotope": "2H", "quadrupole_coupling_size_MHz": 0.193, "highest_NQR_line_MHz": 0.148}, "H2": {"Vzz_1e21_V_per_m2": 2.75, "asymmetry": 0.07, "isotope": "2H", "quadrupole_coupling_size_MHz": 0.19, "highest_NQR_line_MHz": 0.146}, "H3": {"Vzz_1e21_V_per_m2": 2.7, "asymmetry": 0.06, "isotope": "2H", "quadrupole_coupling_size_MHz": 0.187, "highest_NQR_line_MHz": 0.143}, "H4": {"Vzz_1e21_V_per_m2": 2.84, "asymmetry": 0.07, "isotope": "2H", "quadrupole_coupling_size_MHz": 0.196, "highest_NQR_line_MHz": 0.15}}}, "ground_state": {"method": "r²SCAN+rVV10", "program": "dft", "energy_above_hull_meV_per_atom": 364, "magnetic_order": "none"}, "notes_on_the_results": {"notes": ["By Löwdin's projections, N1's p orbital along the axis of Vzz holds 1.39 electrons, and the two across it 0.93 each on average; N2's p orbital along the axis of Vzz holds 1.57 electrons, and the two across it 1.18 each on average. These counts move charge from anions to cations, so they compare only between sites with like neighbours, and to about 0.03 electron. In our tests such counts followed large changes of a gradient, but not always those of about 10%.", "Where the asymmetry is near 1, Vzz's sign and axis say little.", "The remaining notes are on the crystal's structure and ground state.", "Its volume ends 5% smaller than in the measured structure from which it began. The calculation leaves out thermal and zero-point expansion."]}, "run_times": {"this_property": ["r²SCAN+rVV10 single point with electric field gradients (48 atoms, 96 k-points): 18 s on 16 vCPUs (AMD EPYC).", "r²SCAN+rVV10 single point (48 atoms, 96 k-points): 31 s on 16 vCPUs (AMD EPYC).", "Together these used 13 vCPU-minutes."]}}